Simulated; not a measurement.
{"formula": "SrAu6Ge2", "space_group": "C2/m", "property": "relaxed structure and formation energy", "method": {"name": "r²SCAN", "program": "dft", "known_error": "On alloys and other crystals with few anions or none in our tests, it missed measured formation enthalpies by 0.05 eV per atom and volumes by 1.5% on average. Its competing phases and elements may have used any of our builds. Put on one zero, their energies agreed within 0.13 meV per atom in nine of ten, but about one magnetic run in fifty ended in another state."}, "notes": ["A learned potential took the relaxation's first steps, and DFT finished it. No distortion of lower symmetry was looked for, except any that an order of spins or orbitals brings, so the crystal may be unstable against one.", "The values with spin–orbit coupling rest on a further run, with no atom moved. All the others leave it out.", "The hull is built from a list of measured and predicted phases of these elements, in the same method. Most of those were relaxed by a learned potential and then loosely by DFT, which in a few left the potential's cell as it was.", "In our tests the cohesive energies of 22 transition metals missed by 0.4 eV per atom on average, and a compound carries its elements' errors in proportion.", "The states at the Fermi level are averaged over about 0.1 eV.", "A label such as Au1 counts that element's sites, in the structure's order.", "The formation energy is relative to fcc Sr (ferromagnetic in r²SCAN, unlike the real metal; the moments lower that metal by about 8 meV per Sr atom), fcc Au and diamond Ge.", "Our list of phases has no other structure of this formula, so none was compared."], "structure": {"cell": {"a": 9.912, "b": 6.99, "c": 5.432, "beta": 93.43}, "sites": [["Sr", "2a", 0, 0, 0], ["Au", "4h", 0, 0.2843, 0.5], ["Au", "8j", 0.2463, 0.2896, 0.255], ["Ge", "4i", 0.3864, 0, 0.0903]], "relaxed_in": "r²SCAN", "before_relaxation": {"source": "a calculated one from the Alexandria database", "space_group": "C2/m", "cell": {"a": 10.049, "b": 7.046, "c": 5.496, "beta": 93.56}, "sites": [["Sr", "2a", 0, 0, 0], ["Au", "4h", 0, 0.2813, 0.5], ["Au", "8j", 0.2445, 0.2899, 0.254], ["Ge", "4i", 0.3889, 0, 0.0989]]}}, "values": {"formation_energy_eV_per_atom": -0.237, "energy_above_hull_meV_per_atom": 85, "cohesive_energy_eV_per_atom": 3.58, "band_gap_eV": 0.0, "states_at_fermi_level_per_eV_per_atom": 0.31, "unenhanced_sommerfeld_coefficient_mJ_per_K2_per_mol_of_atoms": 0.72, "density_g_per_cm3": 12.51, "volume_Å3_per_atom": 20.87, "magnetic_order": "none", "formation_energy_with_spin_orbit_eV_per_atom": -0.239, "band_gap_with_spin_orbit_eV": 0.0, "states_at_fermi_level_with_spin_orbit_per_eV_per_atom": 0.31, "dimensions_of_bonding": 3, "is_polar": false, "nearest_neighbours_Å": {"Ge–Ge": 2.51, "Au–Ge": 2.64, "Au–Au": 2.72, "Sr–Au": 3.29}, "neighbours": {"Sr": "12 Au (4 at 3.29, 4 at 3.37 and 4 at 3.40 Å) and 4 Ge at 3.71 Å [2 more Ge at 3.83 Å]", "Au1": "5 Au (2 at 2.82, 2 at 2.85 and 1 at 3.02 Å), 2 Ge at 2.86 Å and 2 Sr at 3.37 Å", "Au2": "2 Ge at 2.64 and 2.67 Å, 5 Au at 2.72 to 2.94 Å and 2 Sr at 3.29 and 3.40 Å", "Ge": "1 Ge at 2.51 Å, 6 Au (2 at 2.64, 2 at 2.67 and 2 at 2.86 Å) and 2 Sr at 3.71 Å [1 more Sr at 3.83 Å]"}, "lowest_mixture_of_other_formulas": [{"formula": "SrAu5", "space_group": "P6/mmm", "share_of_atoms": 0.667, "formation_energy_eV_per_atom": -0.482, "structure_is_from": "the Materials Project"}, {"formula": "Ge", "share_of_atoms": 0.222}, {"formula": "Au", "share_of_atoms": 0.111}], "energy_above_that_mixture_meV_per_atom": 85}, "notes_on_the_results": {"notes": ["No lower state came from starting with parallel spins."]}, "run_times": {"relaxation_and_ground_state": ["The learned potential PET-MAD, first guess at the structure, which DFT may not use (9 atoms): 15 s on 4 vCPUs (Intel Xeon).", "r²SCAN single point, 2 runs (9 atoms): 11 s (50 k-points, spin-polarised) and 14 s (180 k-points, light settings) on 4 vCPUs (AMD EPYC).", "r²SCAN single point, 3 runs (9 atoms): from 7 s (180 k-points, spin-polarised, light settings) to 15 s (490 k-points) on 16 vCPUs (AMD EPYC), summing to 31 s.", "r²SCAN relaxation (9 atoms, 216 k-points, 6 steps): 16 s on 16 vCPUs (AMD EPYC).", "r²SCAN single point with band energies (9 atoms, 240 k-points, bands at 316 k-points): 18 s on 16 vCPUs (AMD EPYC).", "r²SCAN single point with density of states (9 atoms, 105 k-points, 840-point k-mesh for the density of states): 16 s on 16 vCPUs (AMD EPYC).", "r²SCAN+SOC single point with density of states (9 atoms, 105 k-points, 840-point k-mesh for the density of states): 44 s on 16 vCPUs (AMD EPYC).", "Together these used 36 vCPU-minutes."]}}